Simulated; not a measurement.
{"formula": "Cu4In", "space_group": "I4/m", "property": "plasma frequency and Fermi velocity", "method": {"name": "r²SCAN", "program": "The DFT code and BoltzTraP2 26.3.1", "known_error": "In our tests on 28 metals, its plasma frequencies missed the measured ones by 13% in the median and were mostly too high, most of all in the magnets Fe and FeSn, at 1.7 and 2.6 times the measured."}, "notes": ["BoltzTraP2 interpolated the bands from 2295 irreducible k-points. The sums over the Fermi surface are at 300 K, without spin–orbit coupling. The plasma frequency is Drude's, unscreened. All electrons are taken to have one mean free path λ, which isn't calculated. Correlations that make electrons heavier are left out."], "values": {"plasma_frequency_eV": 9.01, "rms_fermi_velocity_1e5_m_per_s": 11.8, "resistivity_times_mean_free_path_1e-16_ohm_m2": 7.4, "lowest_plasma_frequency_eV": 8.99, "highest_plasma_frequency_eV": 9.01, "resistivity_times_mean_free_path_along_best_axis_1e-16_ohm_m2": 7.4, "resistivity_times_mean_free_path_along_worst_axis_1e-16_ohm_m2": 7.4}, "structure": {"cell": {"a": 5.99, "c": 3.723}, "sites": [["Cu", "8h", 0.1892, 0.4051, 0], ["In", "2a", 0, 0, 0]], "relaxed_in": "r²SCAN", "starting_structure": "a calculated one from the Alexandria database"}, "ground_state": {"method": "r²SCAN", "program": "dft", "energy_above_hull_meV_per_atom": 40, "magnetic_order": "none"}, "notes_on_the_results": {"notes": ["The plasma frequency is 9.01 eV in the ab plane and 8.99 along c, with a root mean square of 9.01. On their own k-mesh, these sums have 0.30 states per eV and atom at the Fermi level.", "The remaining notes are on the crystal's structure and ground state.", "The crystal's relaxation began in space group C2/m with 5 atoms in the primitive cell, and ended within 0.03 Å of the higher symmetry of space group I4/m."]}, "run_times": {"this_property": ["r²SCAN single point with band energies, 3 runs (5 atoms, 768 k-points): from 22 s (bands at 328 k-points) to 30 s (bands at 320 k-points) on 4 vCPUs (AMD EPYC), summing to 79 s.", "r²SCAN single point with band energies, 3 runs (5 atoms, 768 k-points): from 11 s (bands at 814 k-points) to 12 s (bands at 1,147 k-points) on 16 vCPUs (AMD EPYC), summing to 35 s.", "BoltzTraP2, band interpolation and Boltzmann transport, 3 runs (5 atoms, 4 bands): from 9 s (328 irreducible k-points) to 26 s (2,295 irreducible k-points) on 4 vCPUs (Intel Xeon), summing to 46 s.", "Together these used 18 vCPU-minutes."]}}